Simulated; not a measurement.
{"formula": "Ba2Ag3Ga4Al", "space_group": "P-4m2", "property": "electric field gradients and quadrupole couplings", "method": {"name": "r²SCAN", "program": "dft", "known_error": "In our tests on 74 crystals, 83 quadrupole couplings of various elements lay typically 10% from the measured ones, and within 25% four times in five, though small ones can be far off."}, "notes": ["The gradients are for atoms at rest. Vzz is the tensor's principal value of largest size. A coupling is the size of eQVzz/h, for the isotope's tabulated quadrupole moment Q (Stone, IAEA, INDC(NDS)-0833, 2021). A site's number counts its element's sites in the structure's order."], "structure": {"cell": {"a": 4.533, "c": 11.302}, "sites": [["Ba", "2g", 0, 0.5, 0.2516], ["Ag", "1a", 0, 0, 0], ["Ag", "2g", 0, 0.5, 0.6284], ["Ga", "1c", 0.5, 0.5, 0.5], ["Ga", "1d", 0, 0, 0.5], ["Ga", "2g", 0, 0.5, 0.8724], ["Al", "1b", 0.5, 0.5, 0]], "relaxed_in": "r²SCAN", "starting_structure": "a calculated one from the Alexandria database"}, "values": {"sites": {"Ba": {"Vzz_1e21_V_per_m2": 3.07, "asymmetry": 0.31, "isotope": "137Ba", "quadrupole_coupling_size_MHz": 17.5, "highest_NQR_line_MHz": 8.89}, "Ag1": {"Vzz_1e21_V_per_m2": 1.21, "asymmetry": 0.0}, "Ag2": {"Vzz_1e21_V_per_m2": -2.25, "asymmetry": 0.42}, "Ga1": {"Vzz_1e21_V_per_m2": -4.58, "asymmetry": 0.0, "isotope": "69Ga", "quadrupole_coupling_size_MHz": 18.9, "highest_NQR_line_MHz": 9.46}, "Ga2": {"Vzz_1e21_V_per_m2": -3.92, "asymmetry": 0.0, "isotope": "69Ga", "quadrupole_coupling_size_MHz": 16.2, "highest_NQR_line_MHz": 8.1}, "Ga3": {"Vzz_1e21_V_per_m2": -3.35, "asymmetry": 0.51, "isotope": "69Ga", "quadrupole_coupling_size_MHz": 13.9, "highest_NQR_line_MHz": 7.23}, "Al": {"Vzz_1e21_V_per_m2": -1.01, "asymmetry": 0.0, "Vzz_axis": "along c", "isotope": "27Al", "quadrupole_coupling_size_MHz": 3.59, "highest_NQR_line_MHz": 1.08}}}, "ground_state": {"method": "r²SCAN", "program": "dft", "energy_above_hull_meV_per_atom": 60, "magnetic_order": "none"}, "notes_on_the_results": {"notes": ["By Löwdin's projections, Al's p orbital along the axis of Vzz holds 0.72 electrons, and the two across it 0.70 each on average. These counts move charge from anions to cations, so they compare only between sites with like neighbours, and to about 0.03 electron. In our tests an imbalance of under 0.2 electron followed the gradient poorly.", "At Ba, Ag1, Ag2, Ga1, Ga2 and Ga3, a coarser mesh of k-points may change the gradient by up to a quarter, or by 0.04 × 10²¹ V/m² where it is small."]}, "run_times": {"this_property": ["r²SCAN single point with electric field gradients (10 atoms, 1,620 k-points): 28 s on 16 vCPUs (AMD EPYC).", "r²SCAN single point with electric field gradients (10 atoms, 784 k-points): 48 s on 4 vCPUs (AMD EPYC).", "r²SCAN single point (10 atoms, 384 k-points): 37 s on 4 vCPUs (AMD EPYC).", "Together these used 13 vCPU-minutes."]}}